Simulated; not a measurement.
{"material": "amorphous SiO₂/largely crystalline HfO₂ with an oxide layer of 75% Ti and 25% Mo", "family": "dipole layers between amorphous silica and largely crystalline hafnia", "design": {"dopant": "Ti", "codopant": "Mo", "share": 25}, "added_cations_1e14_per_cm2": {"Mo": 1.81, "Ti": 5.44}, "method": "Learned potentials made this structure. NEP89 quenched the two films, and PET-MAD relaxed them, and then, with every mass set to 25 u, melted the middle of the stack at 5000 K, held it at 3200 K for 4.5 ps, cooled it to 1400 K in 9 ps and then to 100 K, and relaxed it. r²SCAN at 500 eV (PAW, Γ point, dipole correction) then relaxed it for up to 12 steps, towards 0.12 eV/Å. Atoms tagged 0 stayed where the potentials put them, and those tagged 2 moved as one body. The undoped stacks' and crystalline oxides' values were calculated beforehand in the DFT code, with the same PAW files. A threshold shift is the vacuum step of a blank, which is the same stack with a layer of HfO₂, less this stack's.", "check_against_measurements": "This method missed its check: for six elements, differences between mean shifts were 0.32 V off, where 0.25 was allowed and predicting no change gives 0.44. That supports a large change's direction, and not its size. The other quantities are unchecked. No measured shift was compared for Mo. Measured with Ti alone, in other stacks: about +0.25 V for 1 nm of its oxide (Maeng et al., Applied Physics Letters 96, 082905, 2010).", "limits": "There is no silicon channel, gate metal or fixed charge, and the layer was put at the interface by hand. The potentials have no explicit long-range electrostatics. PET-MAD's energies favour large dipoles more than r²SCAN's do, so it probably exaggerates differences between layers. The slab's free faces can set its gap. The melt's height is fixed by an assumed volume for each oxide, which the added thickness mostly repeats.", "note": "This is one small glass. Its step scatters from glass to glass by 0.6 to 1.2 V, depending on the layer, so only the mean of many is a prediction. A state's shares are as the DFT code divides it among the atoms, and another division would give other shares.", "zero_of_the_shifts": "The blank only adds HfO₂ to HfO₂, which should shift nothing, yet its vacuum step lies 0.26 ± 0.05 V from that of the stack with no layer, for an unknown cause. So the zero of these shifts is unsure by about that much, and those from the blank were mostly more negative than the measured ones. This layer's mean shift is negative from the blank and positive from the stack with no layer, so the calculation doesn't show which way it moves a threshold.", "threshold_shift_of_all_cells_V": {"mean": -0.128, "standard_error": 0.061, "cells": 125, "mean_from_the_stack_with_no_layer": 0.131}, "r2SCAN": {"vacuum_step_hafnia_less_silica_eV": -1.419, "slab_gap_eV": 2.352, "highest_filled_state_shares": {"O": 0.95, "Si": 0.0, "Hf": 0.04, "Mo": 0.0, "Ti": 0.0}, "lowest_empty_state_shares": {"O": 0.37, "Si": 0.01, "Hf": 0.02, "Mo": 0.54, "Ti": 0.07}, "threshold_shift_V": 0.129, "largest_force_left_eV_per_angstrom": 0.071, "dopants": {"Mo": {"effective_coordination_number": 4.25, "oxygen_bond_angstrom": 1.808, "share_of_its_oxygens_on_Si": 0.2, "share_of_its_oxygens_on_Hf": 0.5}, "Ti": {"effective_coordination_number": 4.21, "oxygen_bond_angstrom": 1.856, "share_of_its_oxygens_on_Si": 0.25, "share_of_its_oxygens_on_Hf": 0.54}}, "Si_O_Si_bridges": 43, "oxygens_on_one_Si": 10, "O_O_bonds": 0}, "structure_from_the_learned_potentials": {"cell_angstrom": [10.5, 10.5, 30.0], "elements": "O Si O Si O O O Si Si Si Si O O O O O O O Si O O O O O O O O Si Si O O O Si Si Si Si O O O O O Si O Si Si O O Si O O O Si Si Si O O Si O O O O O O O O O O Si Si O O Si O O O Hf Hf O O O O Hf Hf O O Hf O O O Hf Hf O Hf O O O O O O Hf Hf Hf O Hf Hf O O O O O O O O O Hf Hf Hf O O O O Hf Hf O O O Hf O O Hf O Hf Hf O Hf O O O O Hf O O O O O Mo Ti O O Ti O Mo O O Ti O Ti O O O O O O O Ti Ti O O O O", "tags": "00011100100010000111001100100010110000110000111000011111110011111011111012211122112222122111112111222211121111111112222122222211112121212212222211111111111111111111111111", "positions_angstrom": [[5.39, 8.342, 6.065], [2.246, 3.444, 6.149], [2.34, 6.485, 8.133], [3.518, 8.906, 11.211], [9.134, 5.146, 10.961], [2.663, 2.645, 16.173], [1.194, 2.421, 5.432], [0.856, 8.887, 6.648], [7.791, 4.467, 10.327], [4.861, 2.137, 6.764], [2.404, 6.354, 6.504], [0.125, 1.775, 7.757], [9.257, 9.798, 10.822], [1.341, 10.381, 6.21], [5.27, 7.155, 8.381], [6.27, 3.005, 6.776], [5.158, 4.375, 8.624], [3.204, 3.89, 10.043], [2.039, 1.246, 11.331], [3.41, 8.337, 12.743], [3.773, 2.955, 5.857], [7.704, 4.504, 8.66], [1.462, 2.165, 18.917], [6.497, 5.21, 11.025], [3.962, 6.274, 6.136], [1.108, 8.76, 8.245], [2.464, 8.056, 10.337], [6.443, 4.4, 7.629], [5.823, 9.786, 6.679], [7.312, 9.922, 6.09], [0.964, 0.932, 14.69], [1.628, 7.661, 5.909], [5.749, 5.133, 12.491], [6.692, 1.78, 11.077], [0.986, 2.712, 8.737], [5.941, 8.342, 9.237], [6.418, 5.698, 6.636], [5.719, 9.681, 8.308], [3.086, 10.491, 11.237], [6.012, 9.605, 14.444], [4.353, 1.982, 8.315], [0.433, 1.247, 6.253], [5.031, 0.62, 6.206], [8.786, 10.09, 6.643], [10.376, 0.987, 13.498], [4.995, 8.612, 10.572], [2.775, 6.857, 15.022], [1.553, 7.498, 9.147], [9.752, 8.802, 6.38], [9.444, 0.815, 5.791], [1.853, 4.984, 5.814], [2.848, 4.066, 11.608], [0.185, 5.132, 10.456], [2.749, 8.262, 14.225], [0.692, 0.839, 12.109], [2.614, 2.549, 12.141], [8.935, 9.184, 12.274], [5.296, 2.474, 10.635], [0.121, 3.906, 9.384], [8.699, 10.322, 8.258], [7.502, 8.372, 9.588], [4.142, 4.748, 12.346], [7.43, 8.66, 12.508], [0.377, 6.592, 9.781], [1.623, 1.707, 9.838], [2.088, 3.343, 7.748], [1.409, 4.877, 11.541], [8.126, 9.902, 9.679], [4.482, 3.156, 9.412], [7.826, 2.908, 10.801], [7.046, 0.488, 10.186], [5.295, 6.881, 6.779], [5.878, 3.996, 16.306], [7.831, 0.548, 24.564], [7.503, 9.298, 22.751], [7.271, 2.264, 20.35], [1.972, 6.541, 16.835], [0.821, 4.184, 20.865], [10.272, 0.553, 24.513], [4.974, 9.304, 22.555], [10.499, 7.01, 16.196], [9.384, 5.483, 16.944], [1.14, 4.048, 23.04], [2.58, 4.046, 24.566], [5.021, 7.552, 24.513], [8.977, 5.798, 24.14], [4.436, 2.611, 18.042], [7.831, 4.048, 24.568], [2.254, 2.298, 22.752], [0.036, 2.319, 20.444], [5.516, 5.905, 16.921], [8.39, 7.415, 14.634], [7.344, 7.128, 19.174], [1.073, 0.558, 20.933], [2.581, 0.547, 24.566], [5.28, 0.718, 16.352], [1.102, 8.486, 14.153], [0.935, 9.385, 18.955], [7.503, 2.299, 22.753], [3.725, 5.797, 24.141], [3.726, 9.296, 24.14], [6.39, 4.049, 23.041], [3.111, 7.998, 17.803], [10.439, 5.944, 20.341], [5.235, 9.352, 20.318], [2.253, 9.298, 22.751], [3.751, 6.873, 20.35], [6.111, 8.586, 18.495], [3.467, 4.248, 19.745], [6.19, 3.91, 20.888], [5.76, 5.738, 18.929], [9.047, 0.748, 20.216], [4.046, 1.3, 14.136], [3.54, 5.29, 17.167], [2.382, 0.275, 19.048], [1.14, 0.548, 23.04], [8.977, 2.298, 24.141], [10.272, 4.053, 24.51], [10.226, 2.305, 22.556], [6.347, 7.646, 20.891], [7.832, 7.548, 24.565], [1.141, 7.548, 23.038], [8.976, 9.298, 24.14], [2.581, 7.546, 24.564], [10.225, 9.307, 22.554], [10.224, 5.807, 22.554], [10.093, 9.526, 20.446], [9.06, 5.599, 18.942], [6.301, 0.488, 20.876], [2.485, 3.635, 17.873], [2.253, 5.796, 22.751], [4.5, 9.303, 16.957], [6.39, 7.548, 23.04], [0.956, 7.656, 20.986], [6.39, 0.547, 23.039], [5.791, 6.548, 13.296], [7.503, 5.797, 22.754], [10.272, 7.553, 24.51], [3.166, 9.375, 20.386], [3.726, 2.297, 24.142], [4.976, 2.304, 22.557], [5.021, 4.052, 24.513], [5.022, 0.549, 24.512], [4.974, 5.806, 22.556], [8.686, 4.193, 15.64], [10.182, 7.269, 14.15], [2.638, 1.025, 15.4], [9.814, 7.798, 12.416], [9.363, 10.191, 13.475], [5.757, 0.862, 14.206], [5.391, 7.629, 15.98], [5.825, 2.334, 17.042], [9.415, 2.3, 13.59], [6.693, 4.118, 13.367], [4.699, 5.216, 20.435], [7.079, 2.167, 18.292], [7.994, 3.208, 14.311], [6.989, 1.982, 15.252], [0.879, 4.69, 17.134], [3.353, 9.43, 15.16], [2.63, 0.175, 17.079], [8.869, 3.329, 20.218], [6.589, 1.327, 12.623], [4.455, 10.443, 18.734], [2.417, 7.794, 19.684], [6.669, 7.958, 14.028], [0.085, 5.675, 13.864], [1.285, 6.432, 18.889], [9.015, 7.878, 20.054], [7.524, 6.395, 17.156]]}, "structure_after_r2SCAN": {"cell_angstrom": [10.5, 10.5, 30.0], "elements": "O Si O Si O O O Si Si Si Si O O O O O O O Si O O O O O O O O Si Si O O O Si Si Si Si O O O O O Si O Si Si O O Si O O O Si Si Si O O Si O O O O O O O O O O Si Si O O Si O O O Hf Hf O O O O Hf Hf O O Hf O O O Hf Hf O Hf O O O O O O Hf Hf Hf O Hf Hf O O O O O O O O O Hf Hf Hf O O O O Hf Hf O O O Hf O O Hf O Hf Hf O Hf O O O O Hf O O O O O Mo Ti O O Ti O Mo O O Ti O Ti O O O O O O O Ti Ti O O O O", "tags": "00011100100010000111001100100010110000110000111000011111110011111011111012211122112222122111112111222211121111111112222122222211112121212212222211111111111111111111111111", "positions_angstrom": [[5.39, 8.342, 6.065], [2.246, 3.444, 6.149], [2.34, 6.485, 8.133], [3.538, 8.896, 11.2], [9.148, 5.134, 10.967], [2.71, 2.542, 16.15], [1.194, 2.421, 5.432], [0.856, 8.887, 6.648], [7.814, 4.449, 10.321], [4.861, 2.137, 6.764], [2.404, 6.354, 6.504], [0.125, 1.775, 7.757], [9.307, 9.701, 10.809], [1.341, 10.381, 6.21], [5.27, 7.155, 8.381], [6.27, 3.005, 6.776], [5.158, 4.375, 8.624], [3.228, 3.857, 10.058], [2.065, 1.22, 11.32], [3.44, 8.317, 12.722], [3.773, 2.955, 5.857], [7.704, 4.504, 8.66], [1.71, 2.023, 18.916], [6.51, 5.167, 11.021], [3.962, 6.274, 6.136], [1.108, 8.76, 8.245], [2.475, 8.058, 10.326], [6.443, 4.4, 7.629], [5.823, 9.786, 6.679], [7.312, 9.922, 6.09], [1.01, 0.807, 14.704], [1.628, 7.661, 5.909], [5.781, 5.075, 12.491], [6.739, 1.76, 11.067], [0.986, 2.712, 8.737], [5.941, 8.342, 9.237], [6.418, 5.698, 6.636], [5.719, 9.681, 8.308], [3.134, 10.487, 11.213], [6.061, 9.522, 14.333], [4.353, 1.982, 8.315], [0.433, 1.247, 6.253], [5.031, 0.62, 6.206], [8.786, 10.09, 6.643], [10.438, 0.885, 13.497], [5.016, 8.603, 10.576], [2.918, 6.765, 14.991], [1.553, 7.498, 9.147], [9.752, 8.802, 6.38], [9.444, 0.815, 5.791], [1.853, 4.984, 5.814], [2.866, 4.033, 11.619], [0.2, 5.126, 10.462], [2.839, 8.185, 14.222], [0.748, 0.748, 12.107], [2.622, 2.517, 12.153], [9.02, 9.073, 12.266], [5.343, 2.45, 10.618], [0.121, 3.906, 9.384], [8.699, 10.322, 8.258], [7.507, 8.35, 9.563], [4.175, 4.688, 12.36], [7.531, 8.514, 12.494], [0.386, 6.589, 9.79], [1.62, 1.708, 9.844], [2.088, 3.343, 7.748], [1.433, 4.857, 11.534], [8.164, 9.86, 9.684], [4.509, 3.144, 9.416], [7.873, 2.887, 10.786], [7.099, 0.448, 10.215], [5.295, 6.881, 6.779], [6.092, 3.898, 16.334], [8.128, 0.384, 24.555], [7.8, 9.134, 22.742], [7.549, 2.095, 20.33], [2.161, 6.41, 16.811], [1.089, 4.028, 20.852], [10.569, 0.389, 24.504], [5.272, 9.141, 22.545], [10.659, 6.89, 16.219], [9.578, 5.334, 16.921], [1.438, 3.884, 23.03], [2.877, 3.883, 24.557], [5.318, 7.389, 24.504], [9.274, 5.634, 24.13], [4.593, 2.451, 17.941], [8.128, 3.884, 24.559], [2.551, 2.134, 22.742], [0.304, 2.164, 20.439], [5.721, 5.8, 16.917], [8.498, 7.336, 14.642], [7.601, 6.985, 19.16], [1.368, 0.398, 20.922], [2.878, 0.383, 24.556], [5.528, 0.565, 16.327], [1.197, 8.411, 14.198], [1.205, 9.227, 18.952], [7.8, 2.136, 22.743], [4.023, 5.634, 24.131], [4.024, 9.133, 24.13], [6.688, 3.886, 23.032], [3.348, 7.843, 17.779], [10.703, 5.786, 20.323], [5.51, 9.191, 20.298], [2.55, 9.134, 22.742], [4.021, 6.694, 20.345], [6.37, 8.438, 18.486], [3.766, 4.072, 19.729], [6.486, 3.753, 20.873], [5.995, 5.602, 18.911], [9.325, 0.579, 20.243], [4.121, 1.226, 14.19], [3.735, 5.156, 17.128], [2.632, 0.13, 19.07], [1.437, 0.384, 23.031], [9.274, 2.135, 24.132], [10.569, 3.89, 24.501], [10.523, 2.142, 22.546], [6.619, 7.481, 20.881], [8.129, 7.384, 24.556], [1.438, 7.385, 23.028], [9.273, 9.134, 24.131], [2.878, 7.383, 24.554], [10.522, 9.144, 22.545], [10.522, 5.643, 22.545], [10.366, 9.356, 20.446], [9.311, 5.474, 18.924], [6.578, 0.319, 20.859], [2.676, 3.514, 17.858], [2.55, 5.633, 22.742], [4.685, 9.2, 16.923], [6.688, 7.384, 23.03], [1.233, 7.488, 20.974], [6.687, 0.384, 23.03], [5.823, 6.493, 13.287], [7.801, 5.634, 22.744], [10.569, 7.39, 24.501], [3.443, 9.196, 20.372], [4.023, 2.134, 24.132], [5.273, 2.14, 22.548], [5.318, 3.888, 24.503], [5.319, 0.386, 24.502], [5.272, 5.643, 22.547], [8.822, 4.077, 15.598], [10.28, 7.182, 14.176], [2.704, 0.916, 15.411], [9.944, 7.726, 12.432], [9.419, 10.097, 13.466], [5.839, 0.786, 14.193], [5.63, 7.534, 15.937], [6.043, 2.207, 17.02], [9.489, 2.208, 13.564], [6.741, 4.077, 13.368], [4.991, 5.045, 20.429], [7.272, 2.012, 18.289], [8.084, 3.15, 14.266], [7.105, 1.903, 15.212], [1.059, 4.567, 17.116], [3.474, 9.322, 15.173], [2.85, 0.08, 17.092], [9.148, 3.159, 20.132], [6.64, 1.328, 12.618], [4.697, 10.292, 18.714], [2.695, 7.618, 19.674], [6.746, 7.859, 14.037], [0.165, 5.579, 13.887], [1.559, 6.25, 18.884], [9.278, 7.729, 20.061], [7.73, 6.255, 17.148]]}, "run_times": ["melt and quench of 2 cells with the learned potential PET-MAD, 64 runs (170 atoms): 2,052 to 5,872 s each on 4 vCPUs (AMD EPYC, Intel Xeon).", "r²SCAN relaxation, 127 runs (170 atoms): 117 to 719 s each on 16 vCPUs (AMD EPYC, Intel Xeon).", "HSE06 single point, 4 runs (170 atoms): 478 to 1,026 s each on 16 vCPUs (AMD EPYC, Intel Xeon)."]}